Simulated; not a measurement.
{"material": "amorphous SiO₂/largely crystalline HfO₂ with an oxide layer of 75% Nb and 25% Sr", "family": "dipole layers between amorphous silica and largely crystalline hafnia", "design": {"dopant": "Sr", "codopant": "Nb", "share": 75}, "added_cations_1e14_per_cm2": {"Nb": 5.44, "Sr": 1.81}, "method": "Learned potentials made this structure. NEP89 quenched the two films, and PET-MAD relaxed them, and then, with every mass set to 25 u, melted the middle of the stack at 5000 K, held it at 3200 K for 4.5 ps, cooled it to 1400 K in 9 ps and then to 100 K, and relaxed it. r²SCAN at 500 eV (PAW, Γ point, dipole correction) then relaxed it for up to 12 steps, towards 0.12 eV/Å. Atoms tagged 0 stayed where the potentials put them, and those tagged 2 moved as one body. The undoped stacks' and crystalline oxides' values were calculated beforehand in the DFT code, with the same PAW files. A threshold shift is the vacuum step of a blank, which is the same stack with a layer of HfO₂, less this stack's.", "check_against_measurements": "This method missed its check: for six elements, differences between mean shifts were 0.32 V off, where 0.25 was allowed and predicting no change gives 0.44. That supports a large change's direction, and not its size. The other quantities are unchecked. No measured shift was compared for Nb. Measured with Sr alone, in other stacks: the most negative of five caps of unknown dose (Kirsch et al., Applied Physics Letters, 2008), whose shifts were 0.25 to 0.6 V in size (Sivasubramani et al., VLSI Symposium 2007).", "limits": "There is no silicon channel, gate metal or fixed charge, and the layer was put at the interface by hand. The potentials have no explicit long-range electrostatics. PET-MAD's energies favour large dipoles more than r²SCAN's do, so it probably exaggerates differences between layers. The slab's free faces can set its gap. The melt's height is fixed by an assumed volume for each oxide, which the added thickness mostly repeats.", "note": "This is one small glass. Its step scatters from glass to glass by 0.6 to 1.2 V, depending on the layer, so only the mean of many is a prediction. A state's shares are as the DFT code divides it among the atoms, and another division would give other shares.", "zero_of_the_shifts": "The blank only adds HfO₂ to HfO₂, which should shift nothing, yet its vacuum step lies 0.26 ± 0.05 V from that of the stack with no layer, for an unknown cause. So the zero of these shifts is unsure by about that much, and those from the blank were mostly more negative than the measured ones.", "threshold_shift_of_all_cells_V": {"mean": -0.516, "standard_error": 0.071, "cells": 128, "mean_from_the_stack_with_no_layer": -0.252}, "r2SCAN": {"vacuum_step_hafnia_less_silica_eV": -1.866, "slab_gap_eV": 2.884, "highest_filled_state_shares": {"O": 0.94, "Si": 0.04, "Hf": 0.0, "Nb": 0.0, "Sr": 0.01}, "lowest_empty_state_shares": {"O": 0.34, "Si": 0.0, "Hf": 0.06, "Nb": 0.6, "Sr": 0.0}, "threshold_shift_V": 0.868, "largest_force_left_eV_per_angstrom": 0.112, "dopants": {"Nb": {"effective_coordination_number": 4.46, "oxygen_bond_angstrom": 1.91, "share_of_its_oxygens_on_Si": 0.23, "share_of_its_oxygens_on_Hf": 0.62}, "Sr": {"effective_coordination_number": 5.67, "oxygen_bond_angstrom": 2.561, "share_of_its_oxygens_on_Si": 0.71, "share_of_its_oxygens_on_Hf": 0.21}}, "Si_O_Si_bridges": 44, "oxygens_on_one_Si": 8, "O_O_bonds": 0}, "structure_from_the_learned_potentials": {"cell_angstrom": [10.5, 10.5, 30.0], "elements": "O O Si Si Si Si O Si O O O Si O O O O O O O O Si Si Si Si O O O O O O O Si O O O O O O Si O Si O O O Si Si Si Si O O Si Si Si O O O Si O O O O O O Si Si Si O O O O O O Hf O O O Hf O Hf O O Hf Hf O Hf O O O O Hf O Hf Hf O O O O O O O O O O O O O O O O Hf O O Hf Hf O Hf O O O O Hf Hf Hf O Hf Hf Hf Hf O O O O O O Hf O O O O Hf Hf O O Hf O O Nb O Nb O O O Nb O O O O O O Nb O Sr Sr Nb O O O Nb O", "tags": "0100001111100111010100100100001000100110110110111110111110110001001100001121112222212221222111221122212121111112122221121212122112112221121121211111111111111111111111111", "positions_angstrom": [[1.488, 1.186, 7.183], [4.049, 1.442, 10.33], [5.208, 3.607, 6.528], [2.001, 6.512, 8.748], [0.108, 1.765, 7.878], [2.524, 10.424, 6.958], [9.835, 9.698, 13.132], [9.336, 2.711, 13.051], [2.696, 3.306, 11.342], [3.411, 1.362, 12.958], [10.092, 8.443, 15.508], [10.142, 4.735, 8.178], [2.964, 9.984, 8.476], [9.0, 8.352, 10.867], [4.625, 9.467, 10.4], [0.042, 2.089, 12.164], [0.076, 7.246, 5.384], [8.63, 7.347, 13.143], [6.92, 10.474, 6.396], [6.141, 7.605, 11.645], [5.449, 0.636, 6.73], [6.545, 5.991, 6.669], [3.637, 4.603, 11.599], [3.738, 6.014, 6.392], [5.057, 3.62, 8.144], [6.7, 3.79, 10.048], [7.717, 6.801, 5.913], [5.443, 2.107, 6.051], [2.614, 6.814, 5.56], [1.752, 9.341, 6.026], [2.187, 7.255, 10.137], [5.653, 4.68, 9.207], [9.348, 0.839, 7.369], [1.266, 7.563, 7.752], [7.185, 10.406, 11.014], [9.539, 5.99, 7.357], [3.376, 6.123, 7.977], [3.48, 8.123, 12.244], [8.118, 4.254, 10.655], [9.103, 8.836, 6.499], [4.959, 8.738, 11.812], [0.38, 2.069, 9.439], [10.342, 3.314, 7.398], [8.329, 3.105, 11.79], [5.713, 4.622, 13.965], [9.23, 7.217, 6.313], [2.915, 1.71, 11.458], [7.278, 6.724, 12.404], [4.478, 5.1, 10.282], [9.194, 4.416, 9.478], [0.241, 1.214, 10.806], [4.172, 0.146, 9.355], [2.226, 7.234, 11.748], [9.529, 3.965, 14.044], [7.892, 5.674, 11.36], [0.733, 7.603, 12.314], [9.732, 8.31, 12.322], [7.96, 9.428, 8.593], [1.742, 0.662, 11.095], [9.694, 0.133, 10.328], [6.523, 4.466, 6.102], [3.907, 4.44, 5.964], [3.986, 0.092, 6.21], [8.329, 9.728, 10.193], [1.427, 7.761, 6.136], [8.323, 10.082, 7.167], [4.728, 4.204, 12.733], [2.607, 5.71, 12.17], [5.176, 6.732, 6.202], [1.083, 5.178, 8.788], [6.45, 5.825, 8.32], [5.37, 0.556, 8.349], [7.612, 1.915, 20.523], [5.85, 8.274, 20.573], [7.532, 4.333, 22.794], [0.488, 1.313, 18.985], [0.94, 1.699, 16.96], [9.105, 5.858, 20.938], [7.533, 8.114, 24.173], [0.538, 6.867, 22.591], [4.033, 4.339, 22.803], [5.783, 5.45, 23.077], [4.031, 8.117, 24.178], [7.945, 8.713, 19.235], [5.783, 0.206, 23.085], [0.533, 4.338, 22.803], [9.282, 1.568, 24.566], [4.871, 3.404, 17.877], [2.282, 1.573, 24.573], [4.032, 2.869, 24.197], [5.783, 1.57, 24.563], [9.362, 10.169, 18.951], [7.549, 7.147, 20.453], [5.759, 3.06, 20.622], [2.283, 9.265, 24.61], [2.283, 4.018, 24.616], [3.382, 9.527, 14.935], [9.71, 0.234, 16.942], [9.279, 4.013, 24.615], [0.536, 9.592, 22.793], [4.025, 1.62, 22.61], [2.583, 3.144, 20.711], [2.281, 6.823, 24.556], [4.355, 0.955, 18.827], [7.531, 1.615, 22.608], [9.273, 3.074, 20.809], [7.669, 3.363, 18.957], [5.759, 5.727, 20.882], [4.791, 4.906, 15.296], [6.005, 4.456, 19.16], [7.436, 0.684, 18.953], [4.021, 6.868, 22.592], [5.897, 9.856, 19.24], [0.535, 8.115, 24.178], [5.785, 9.261, 24.605], [2.283, 0.211, 23.091], [7.533, 9.588, 22.787], [2.335, 0.542, 20.886], [1.812, 3.541, 17.596], [4.031, 9.592, 22.793], [2.138, 9.938, 19.139], [0.532, 2.868, 24.198], [4.074, 1.928, 20.589], [9.284, 6.818, 24.545], [0.728, 2.36, 20.675], [9.283, 5.449, 23.077], [2.282, 5.455, 23.082], [5.576, 9.525, 15.159], [5.779, 0.469, 20.967], [5.786, 4.015, 24.616], [3.747, 8.74, 19.342], [0.615, 4.228, 19.782], [5.781, 6.821, 24.544], [0.534, 1.62, 22.61], [7.533, 2.866, 24.194], [2.567, 6.027, 19.859], [9.201, 0.457, 20.885], [9.281, 9.258, 24.603], [5.06, 0.998, 15.053], [9.18, 4.66, 19.36], [9.284, 0.205, 23.086], [5.074, 7.678, 15.955], [7.531, 6.862, 22.589], [4.19, 7.055, 20.366], [2.064, 0.037, 17.33], [6.497, 6.003, 13.636], [2.89, 0.721, 14.72], [0.438, 9.017, 19.294], [4.362, 6.171, 16.623], [2.545, 6.224, 16.882], [5.435, 9.598, 13.105], [7.52, 5.89, 18.919], [5.02, 1.66, 16.98], [8.662, 1.612, 14.072], [9.756, 2.867, 16.613], [5.571, 10.172, 17.173], [10.358, 5.704, 17.891], [0.995, 0.889, 14.977], [3.16, 1.982, 16.168], [9.441, 10.021, 15.076], [7.6, 9.654, 15.115], [6.299, 1.44, 12.527], [9.772, 6.088, 15.298], [8.163, 3.16, 15.655], [6.802, 2.142, 16.589], [7.863, 4.847, 16.16], [4.89, 6.149, 18.45], [1.57, 5.162, 18.39], [6.677, 3.378, 14.154]]}, "structure_after_r2SCAN": {"cell_angstrom": [10.5, 10.5, 30.0], "elements": "O O Si Si Si Si O Si O O O Si O O O O O O O O Si Si Si Si O O O O O O O Si O O O O O O Si O Si O O O Si Si Si Si O O Si Si Si O O O Si O O O O O O Si Si Si O O O O O O Hf O O O Hf O Hf O O Hf Hf O Hf O O O O Hf O Hf Hf O O O O O O O O O O O O O O O O Hf O O Hf Hf O Hf O O O O Hf Hf Hf O Hf Hf Hf Hf O O O O O O Hf O O O O Hf Hf O O Hf O O Nb O Nb O O O Nb O O O O O O Nb O Sr Sr Nb O O O Nb O", "tags": "0100001111100111010100100100001000100110110110111110111110110001001100001121112222212221222111221122212121111112122221121212122112112221121121211111111111111111111111111", "positions_angstrom": [[1.488, 1.186, 7.183], [4.076, 1.443, 10.322], [5.208, 3.607, 6.528], [2.001, 6.512, 8.748], [0.108, 1.765, 7.878], [2.524, 10.424, 6.958], [9.863, 9.721, 13.025], [9.37, 2.717, 12.995], [2.677, 3.308, 11.277], [3.412, 1.361, 12.903], [10.144, 8.503, 15.393], [10.142, 4.735, 8.178], [2.964, 9.984, 8.476], [9.059, 8.335, 10.802], [4.631, 9.458, 10.375], [0.083, 2.086, 12.132], [0.076, 7.246, 5.384], [8.637, 7.369, 13.085], [6.92, 10.474, 6.396], [6.17, 7.607, 11.57], [5.449, 0.636, 6.73], [6.545, 5.991, 6.669], [3.636, 4.586, 11.554], [3.738, 6.014, 6.392], [5.057, 3.62, 8.144], [6.686, 3.794, 10.068], [7.717, 6.801, 5.913], [5.443, 2.107, 6.051], [2.614, 6.814, 5.56], [1.752, 9.341, 6.026], [2.195, 7.245, 10.14], [5.653, 4.68, 9.207], [9.348, 0.839, 7.369], [1.266, 7.563, 7.752], [7.221, 10.369, 11.018], [9.539, 5.99, 7.357], [3.376, 6.123, 7.977], [3.517, 8.098, 12.226], [8.125, 4.247, 10.632], [9.103, 8.836, 6.499], [4.982, 8.726, 11.771], [0.386, 2.085, 9.434], [10.342, 3.314, 7.398], [8.361, 3.088, 11.74], [5.736, 4.6, 13.855], [9.23, 7.217, 6.313], [2.913, 1.716, 11.412], [7.298, 6.731, 12.338], [4.466, 5.123, 10.254], [9.184, 4.402, 9.453], [0.254, 1.205, 10.777], [4.172, 0.146, 9.355], [2.253, 7.215, 11.745], [9.558, 3.982, 13.974], [7.936, 5.677, 11.32], [0.759, 7.584, 12.315], [9.764, 8.308, 12.267], [7.96, 9.428, 8.593], [1.758, 0.649, 11.04], [9.709, 0.135, 10.286], [6.523, 4.466, 6.102], [3.907, 4.44, 5.964], [3.986, 0.092, 6.21], [8.358, 9.714, 10.171], [1.427, 7.761, 6.136], [8.323, 10.082, 7.167], [4.758, 4.135, 12.636], [2.636, 5.694, 12.176], [5.176, 6.732, 6.202], [1.083, 5.178, 8.788], [6.45, 5.825, 8.32], [5.37, 0.556, 8.349], [7.624, 2.042, 20.33], [5.853, 8.372, 20.364], [7.548, 4.478, 22.592], [0.523, 1.393, 18.814], [0.958, 1.799, 16.809], [9.117, 5.972, 20.727], [7.549, 8.259, 23.971], [0.553, 7.012, 22.39], [4.048, 4.484, 22.602], [5.799, 5.595, 22.875], [4.047, 8.262, 23.977], [7.954, 8.823, 19.059], [5.799, 0.351, 22.884], [0.548, 4.483, 22.601], [9.298, 1.713, 24.364], [4.886, 3.515, 17.694], [2.297, 1.718, 24.371], [4.048, 3.014, 23.995], [5.799, 1.715, 24.361], [9.369, 10.266, 18.786], [7.55, 7.239, 20.251], [5.765, 3.181, 20.44], [2.299, 9.41, 24.408], [2.298, 4.163, 24.414], [3.401, 9.53, 14.864], [9.719, 0.324, 16.798], [9.295, 4.158, 24.413], [0.551, 9.737, 22.591], [4.041, 1.765, 22.408], [2.597, 3.265, 20.506], [2.297, 6.968, 24.355], [4.36, 1.053, 18.641], [7.547, 1.76, 22.406], [9.288, 3.193, 20.611], [7.677, 3.473, 18.772], [5.791, 5.847, 20.691], [4.783, 4.87, 15.158], [6.022, 4.559, 18.977], [7.448, 0.8, 18.778], [4.036, 7.013, 22.391], [5.928, 9.96, 19.075], [0.55, 8.26, 23.976], [5.8, 9.406, 24.403], [2.298, 0.356, 22.889], [7.548, 9.733, 22.585], [2.354, 0.666, 20.703], [1.831, 3.642, 17.441], [4.047, 9.738, 22.591], [2.118, 10.038, 18.967], [0.548, 3.013, 23.996], [4.079, 2.048, 20.392], [9.3, 6.963, 24.343], [0.741, 2.482, 20.479], [9.298, 5.594, 22.875], [2.298, 5.6, 22.88], [5.605, 9.55, 15.075], [5.788, 0.595, 20.78], [5.802, 4.16, 24.414], [3.712, 8.844, 19.196], [0.62, 4.345, 19.596], [5.797, 6.966, 24.342], [0.55, 1.765, 22.409], [7.548, 3.011, 23.992], [2.57, 6.115, 19.697], [9.218, 0.583, 20.701], [9.297, 9.404, 24.401], [5.053, 1.026, 14.939], [9.192, 4.774, 19.147], [9.3, 0.35, 22.884], [5.121, 7.656, 15.743], [7.547, 7.007, 22.387], [4.192, 7.159, 20.164], [2.065, 0.113, 17.15], [6.499, 5.992, 13.54], [2.894, 0.719, 14.653], [0.431, 9.108, 19.132], [4.374, 6.185, 16.444], [2.561, 6.284, 16.677], [5.464, 9.602, 13.039], [7.525, 6.002, 18.709], [5.015, 1.738, 16.832], [8.7, 1.628, 14.021], [9.763, 2.97, 16.578], [5.58, 10.215, 17.043], [10.372, 5.836, 17.71], [0.996, 0.945, 14.846], [3.167, 2.058, 16.042], [9.462, 10.068, 14.965], [7.626, 9.66, 15.035], [6.285, 1.457, 12.431], [9.761, 6.146, 15.219], [8.184, 3.194, 15.568], [6.805, 2.168, 16.464], [7.842, 4.882, 16.045], [4.881, 6.238, 18.277], [1.583, 5.272, 18.212], [6.728, 3.379, 14.051]]}, "run_times": ["melt and quench of 2 cells with the learned potential PET-MAD, 64 runs (169 atoms): 2,205 to 4,944 s each on 4 vCPUs (AMD EPYC, Intel Xeon).", "r²SCAN relaxation, 128 runs (169 atoms): 111 to 1,099 s each on 16 vCPUs (AMD EPYC, Intel Xeon).", "HSE06 single point, 4 runs (169 atoms): 455 to 618 s each on 16 vCPUs (AMD EPYC)."]}